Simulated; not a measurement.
{"guest": "H", "face": "Pd(111)", "about": "H on the face and between the atoms under it. That bears on whether it gathers at the face of a growing film of Pd, or is buried in it.", "coverage": "1 H atom in the cell, or 1.7 on each nm²", "method": "Plane-wave PAW DFT in VASP 6.6.1, with its usual datasets at 450 eV. rev-vdW-DF2 made the structures, from the proposals of the learned potential PET-MAD. RPBE, BEEF-vdW and r²SCAN+rVV10 are single points on those, with all lengths scaled to each one's own lattice. The face is an ideal one, in a small cell with no other defect, and energies are electronic unless they say otherwise. The slab is Pd54, 11.3 Å thick with its lowest 18 atoms held, in a cell of 0.60 nm² by 24.8 Å. Its k-mesh is 3×3 for structures and 4×4 shifted for energies, which are extrapolated from a Gaussian smearing of 0.2 eV, and have a dipole correction. The slab's runs have no spin, and each state was tested for a magnet from one start in rev-vdW-DF2. Against rev-vdW-DF2's, lengths are +1.8% in RPBE, +1.8% in BEEF-vdW, -0.3% in r²SCAN+rVV10. A depth is measured from the surface that a ball of radius 4 Å traces as it rolls over the film's nuclei. An atom is on the face where that is negative, shallow down to 2.15 Å, and deep from there to 4.3 Å.", "search": "PET-MAD relaxed 107 starts of the atom, on the face and under it, and found 10 minima that leave the other atoms on their sites. DFT relaxed the lowest few of each zone. A zone's state is the lowest that ended there. Any structure in which whole planes of the film had slid was set aside, even if lower, since these values are for the unfaulted film. PET-MAD then tried 15 bands between near minima, and 48 pushes of the atom. A top is the highest saddle that DFT converged on the lowest route that was found between two states, and was followed down on both sides. A route may begin at any site on the face whose depth is less than −0.8 Å, since moves along the face are taken to be easier. A lower state or route may exist, and a hop this near the face needn't have the bulk's barrier.", "known_errors": ["Our check against measurements, mostly quoted ones, had only lone atoms in pure metals, with no halogen and only two on a lattice site. It added the interstitials' zero-point energies. For the deepest H's energy against the enthalpy of solution in the bulk, in 14 cases (H), rev-vdW-DF2 was off by a mean 0.11 eV (24% of their mean size), and by 21% in the changes between them, which met our mark. The first figure is 42% in RPBE, 52% in BEEF-vdW and 23% in r²SCAN+rVV10. For the face's state against the deepest, beside the enthalpy of segregation, in 15 cases (C, S, Si and H), rev-vdW-DF2 was off by a mean 0.29 eV (23% of their mean size), and by 56% in the changes between them, which missed our mark. The first figure is 25% in RPBE, 25% in BEEF-vdW and 30% in r²SCAN+rVV10. Those on a lattice site were off by 0.70 eV (50%) and 0.75 eV (79%), against measurements that we had marked beforehand as weak.", "For the barriers against measured ones, most of which are of diffusion in the bulk and were set beside the inner hop's, in 15 cases (C, H, N and O), rev-vdW-DF2 was off by a mean 0.24 eV (18% of their mean size), and by 34% in the changes between them, which missed our mark. The first figure is 17% in RPBE, 19% in BEEF-vdW and 19% in r²SCAN+rVV10.", "In random samples, the differences between a case's states and tops moved by a mean 0.01 eV (1% of their mean size) and at most 0.10 eV, in 174 cases, with two more k-points each way in rev-vdW-DF2. Lone atoms' formation energies then moved by a mean 0.01 eV (1% of their mean size) and at most 0.14 eV, in 171 cases. The Bader charges' grid wasn't tested.", "Our DFT code, a second code with its own datasets, differed on the energies between states and tops by a mean 0.02 eV (1% of their mean size) and at most 0.14 eV, in 122 cases, and in r²SCAN+rVV10 by a mean 0.02 eV (1% of their mean size) and at most 0.15 eV, in 122 cases. It didn't repeat the formation energies.", "On lattice sites, a larger slab moved those differences in rev-vdW-DF2 by a mean 0.11 eV (13% of their mean size) and at most 0.53 eV, in 18 cases, and the formation energies by a mean 0.09 eV (5% of their mean size) and at most 0.59 eV, in 20 cases.", "Between the atoms, a larger slab moved those differences in rev-vdW-DF2 by a mean 0.08 eV (4% of their mean size) and at most 0.37 eV, in 9 cases, and the formation energies by a mean 0.05 eV (4% of their mean size) and at most 0.20 eV, in 9 cases.", "With three times the starts, on the same potential, 1 of 119 states and 1 of 15 tops were new or over 0.05 eV lower."], "states": {"on the face": {"formation_energy_eV": {"from": "½ H2, in the gas", "rev-vdW-DF2": -0.57, "RPBE": -0.43, "BEEF-vdW": -0.34, "r²SCAN+rVV10": -0.69, "range": "0.35 eV, 69% of their mean size", "signs": "agree"}, "in_rev-vdW-DF2": {"depth_Å": -1.14, "height_over_the_clean_face's_outermost_atoms_Å": 0.84, "nearest_neighbours_Å": {"Pd": [1.81, 1.81, 1.81]}, "bader_charge_e": -0.07, "largest_move_of_a_film_atom_Å": 0.05, "strain_energy_of_the_film_without_its_guests_on_the_structures_mesh_eV": 0.02, "wavenumbers_cm-1": "839 847 971", "it_and_its_neighbours_Å": "H 0.00 0.00 0.84; Pd 0.00 -1.62 0.03; Pd 1.40 0.81 0.03; Pd -1.41 0.81 0.03"}}, "shallow": {"formation_energy_eV": {"from": "½ H2, in the gas", "rev-vdW-DF2": -0.17, "RPBE": -0.09, "BEEF-vdW": -0.01, "r²SCAN+rVV10": -0.27, "range": "0.26 eV, 193% of their mean size", "signs": "too near zero to tell"}, "energy_over_that_on_the_face_eV": {"rev-vdW-DF2": 0.4, "RPBE": 0.34, "BEEF-vdW": 0.33, "r²SCAN+rVV10": 0.42, "range": "0.09 eV, 24% of their mean size", "signs": "agree"}, "in_rev-vdW-DF2": {"depth_Å": 0.31, "height_over_the_clean_face's_outermost_atoms_Å": -0.58, "nearest_neighbours_Å": {"Pd": [1.77, 1.77, 1.78]}, "bader_charge_e": -0.02, "largest_move_of_a_film_atom_Å": 0.09, "strain_energy_of_the_film_without_its_guests_on_the_structures_mesh_eV": 0.08, "wavenumbers_cm-1": "531 950 961", "it_and_its_neighbours_Å": "H 0.00 0.00 -0.58; Pd 0.00 -1.66 0.06; Pd 1.43 0.83 0.06; Pd -1.43 0.83 0.06"}}, "deep": {"formation_energy_eV": {"from": "½ H2, in the gas", "rev-vdW-DF2": -0.03, "RPBE": 0.06, "BEEF-vdW": 0.12, "r²SCAN+rVV10": -0.1, "range": "0.22 eV, of values near zero", "signs": "differ"}, "energy_over_that_on_the_face_eV": {"rev-vdW-DF2": 0.54, "RPBE": 0.49, "BEEF-vdW": 0.46, "r²SCAN+rVV10": 0.6, "range": "0.14 eV, 27% of their mean size", "signs": "agree"}, "in_rev-vdW-DF2": {"depth_Å": 3.16, "height_over_the_clean_face's_outermost_atoms_Å": -3.27, "nearest_neighbours_Å": {"Pd": [1.92, 1.92, 1.92, 2.04, 2.04, 2.04]}, "bader_charge_e": -0.01, "largest_move_of_a_film_atom_Å": 0.04, "strain_energy_of_the_film_without_its_guests_on_the_structures_mesh_eV": 0.04, "wavenumbers_cm-1": "348 361 389", "it_and_its_neighbours_Å": "H 0.00 0.00 -3.27; Pd 0.00 -1.61 -2.23; Pd -1.40 0.81 -2.23; Pd 1.40 0.81 -2.23; Pd 1.40 -0.80 -4.52; Pd -1.40 -0.80 -4.52; Pd 0.00 1.62 -4.52"}}}, "barriers": {"rates": "By transition-state theory for one atom, at kT/h over the highest in free energy of the top and the two states, with no tunnelling or count of equivalent paths. Only that atom vibrates, harmonically and as in rev-vdW-DF2, with modes under 50 cm⁻¹ raised to that. At a top it has the two modes across its own motion.", "°C": [200, 300, 400], "from the face to the shallow state": {"route": "PET-MAD's route has 1 saddle. DFT tried the tops of 2 routes.", "inward": {"barrier_eV": {"rev-vdW-DF2": 0.41, "RPBE": 0.34, "BEEF-vdW": 0.33, "r²SCAN+rVV10": 0.42, "range": "0.09 eV, 24% of their mean size"}, "rev-vdW-DF2_zero_point_change_to_the_top_eV": -0.01, "rev-vdW-DF2_prefactor_at_300_°C_per_s": "9.2e+12", "log10_rate_constant_per_s": {"rev-vdW-DF2": [8.6, 9.4, 9.9], "RPBE": [9.4, 10.0, 10.5], "BEEF-vdW": [9.4, 10.1, 10.6], "r²SCAN+rVV10": [8.5, 9.3, 9.9], "range": [0.9, 0.8, 0.7]}}, "outward": {"barrier_eV": {"rev-vdW-DF2": 0.01, "RPBE": 0.0, "BEEF-vdW": 0.0, "r²SCAN+rVV10": 0.0, "range": "0.01 eV, of values near zero"}, "rev-vdW-DF2_zero_point_change_to_the_top_eV": 0.01, "rev-vdW-DF2_prefactor_at_300_°C_per_s": "7.9e+12", "log10_rate_constant_per_s": {"rev-vdW-DF2": [12.7, 12.7, 12.8], "RPBE": [12.8, 12.9, 12.9], "BEEF-vdW": [12.8, 12.8, 12.9], "r²SCAN+rVV10": [12.8, 12.9, 12.9], "range": [0.1, 0.2, 0.1]}}, "top_in_rev-vdW-DF2": {"depth_Å": 0.02, "height_over_the_clean_face's_outermost_atoms_Å": -0.3, "nearest_neighbours_Å": {"Pd": [1.72, 1.72, 1.72]}, "bader_charge_e": -0.04, "largest_move_of_a_film_atom_Å": 0.11, "strain_energy_of_the_film_without_its_guests_on_the_structures_mesh_eV": 0.13, "wavenumbers_cm-1": "1264 1266", "it_and_its_neighbours_Å": "H 0.00 0.00 -0.30; Pd 1.46 0.84 0.05; Pd 0.00 -1.69 0.05; Pd -1.46 0.84 0.05"}, "minima_on_its_two_sides_in_rev-vdW-DF2": {"outer": {"is": "on the face", "depth_Å": -1.13, "eV_against_the_top_on_the_structures_mesh": -0.4}, "inner": {"is": "shallow", "depth_Å": 0.37, "eV_against_the_top_on_the_structures_mesh": -0.01}}}, "from the shallow state to the deep state": {"route": "PET-MAD's route has 2 saddles, of which DFT tried the highest 2.", "inward": {"barrier_eV": {"rev-vdW-DF2": 0.33, "RPBE": 0.28, "BEEF-vdW": 0.26, "r²SCAN+rVV10": 0.33, "range": "0.07 eV, 23% of their mean size"}, "rev-vdW-DF2_zero_point_change_to_the_top_eV": 0.02, "rev-vdW-DF2_prefactor_at_300_°C_per_s": "7.7e+12", "log10_rate_constant_per_s": {"rev-vdW-DF2": [9.2, 9.8, 10.3], "RPBE": [9.6, 10.2, 10.6], "BEEF-vdW": [9.8, 10.4, 10.8], "r²SCAN+rVV10": [9.1, 9.8, 10.3], "range": [0.7, 0.6, 0.5]}}, "outward": {"barrier_eV": {"rev-vdW-DF2": 0.19, "RPBE": 0.14, "BEEF-vdW": 0.13, "r²SCAN+rVV10": 0.16, "range": "0.06 eV, 39% of their mean size"}, "rev-vdW-DF2_zero_point_change_to_the_top_eV": 0.1, "rev-vdW-DF2_prefactor_at_300_°C_per_s": "2.8e+12", "log10_rate_constant_per_s": {"rev-vdW-DF2": [9.4, 9.9, 10.2], "RPBE": [9.9, 10.3, 10.6], "BEEF-vdW": [10.0, 10.3, 10.6], "r²SCAN+rVV10": [9.7, 10.1, 10.4], "range": [0.6, 0.4, 0.4]}}, "top_in_rev-vdW-DF2": {"depth_Å": 1.88, "height_over_the_clean_face's_outermost_atoms_Å": -2.17, "nearest_neighbours_Å": {"Pd": [1.69, 1.69, 1.7]}, "bader_charge_e": -0.01, "largest_move_of_a_film_atom_Å": 0.1, "strain_energy_of_the_film_without_its_guests_on_the_structures_mesh_eV": 0.16, "wavenumbers_cm-1": "1384 1396", "it_and_its_neighbours_Å": "H 0.00 0.00 -2.17; Pd -1.47 -0.85 -2.24; Pd 1.47 -0.85 -2.24; Pd 0.00 1.69 -2.24"}, "minima_on_its_two_sides_in_rev-vdW-DF2": {"outer": {"is": "shallow", "depth_Å": 0.33, "eV_against_the_top_on_the_structures_mesh": -0.32}, "inner": {"is": "deep", "depth_Å": 2.54, "eV_against_the_top_on_the_structures_mesh": -0.14}}}}, "run_times": ["rev-vdW-DF2 single points on a crystal at several volumes in VASP (1 atoms): 374 s on 16 vCPUs (AMD EPYC).", "RPBE single points on a crystal at several volumes in VASP (1 atoms): 25 s on 16 vCPUs (AMD EPYC).", "BEEF-vdW single points on a crystal at several volumes in VASP (1 atoms): 225 s on 16 vCPUs (Intel Xeon).", "r²SCAN+rVV10 single points on a crystal at several volumes in VASP (1 atoms): 84 s on 16 vCPUs (AMD EPYC).", "a search with the learned potential PET-MAD, 6 runs (54 to 55 atoms): 3 to 352 s each on 16 vCPUs (AMD EPYC, Intel Xeon).", "rev-vdW-DF2 relaxation of a slab in VASP, with the learned potential PET-MAD choosing the steps, 10 runs (54 to 55 atoms): 487 to 2,444 s each on 16 vCPUs (AMD EPYC).", "rev-vdW-DF2 single point on a slab in VASP, with Bader's charges by critic2, 9 runs (54 to 55 atoms): 622 to 1,054 s each on 16 vCPUs (AMD EPYC, Intel Xeon).", "RPBE, BEEF-vdW and r²SCAN+rVV10 single points on a slab in VASP, 6 runs (54 to 55 atoms): 1,892 to 5,146 s each on 16 vCPUs (AMD EPYC, Intel Xeon).", "rev-vdW-DF2 test for spin in VASP (54 atoms): 1,573 s on 16 vCPUs (AMD EPYC).", "rev-vdW-DF2 test for spin, force constants of a guest, and single point without it in VASP, 5 runs (55 atoms): 2,489 to 4,223 s each on 16 vCPUs (AMD EPYC, Intel Xeon).", "rev-vdW-DF2 search for a saddle in VASP, with the learned potential PET-MAD choosing the steps, 4 runs (55 atoms): 843 to 2,106 s each on 16 vCPUs (AMD EPYC).", "rev-vdW-DF2 relaxations from a saddle's two sides in VASP, with the learned potential PET-MAD choosing the steps, 2 runs (55 atoms): 2,479 to 4,452 s each on 16 vCPUs (AMD EPYC, Intel Xeon).", "rev-vdW-DF2 relaxation of a molecule, and its single points in four functionals, in VASP (2 atoms): 132 s on 16 vCPUs (AMD EPYC)."]}